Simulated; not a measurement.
{"formula": "CuGeO3", "space_group": "Pmma", "property": "a calculation that gave no result", "of": {"calculation": "magnetocrystalline anisotropy", "settings": {"functional": "r2SCAN", "self-consistent": false}}, "method": {"name": "magnetocrystalline anisotropy, for the crystal as relaxed in r²SCAN+U+rVV10 (U = 3 eV on Cu)", "program": "dft"}, "notes": ["The remaining notes are on the crystal's structure and ground state.", "In our tests on ten oxides and oxychlorides of divalent Cu, the gap in r²SCAN with a U missed measured ones by 0.4 eV on average, and was from 1.0 too narrow to 0.4 too wide.", "r²SCAN+U+rVV10 can choose the wrong magnetic order, or give one to a crystal that really has none."], "structure": {"cell": {"a": 8.215, "b": 2.947, "c": 4.806}, "sites": [["Cu", "2a", 0, 0, 0], ["Ge", "2f", 0.25, 0.5, 0.437], ["O", "2e", 0.25, 0, 0.6448], ["O", "4j", 0.078, 0.5, 0.2247]], "relaxed_in": "r²SCAN+U+rVV10 (U = 3 eV on Cu)", "starting_structure": "a calculated one from the Materials Project"}, "ground_state": {"method": "r²SCAN+U+rVV10", "program": "dft", "energy_above_hull_meV_per_atom": 43, "magnetic_order": "antiferromagnetic"}, "notes_on_the_results": {"notes": ["The anisotropy is not settled, since the spins' response to spin–orbit coupling could not be solved in second variation. Self-consistent runs, which don't need that response, weren't made.", "The remaining notes are on the crystal's structure and ground state.", "The crystal's relaxation began in space group Pmna with 20 atoms in the primitive cell, and ended within 0.03 Å of the higher symmetry of space group Pmma."]}, "run_times": {"this_calculation": ["r²SCAN single point with force-theorem magnetic anisotropy, stopped by an error (20 atoms, 54 k-points, spin-polarised): 25 s on 16 vCPUs (AMD EPYC).", "r²SCAN single point (20 atoms, 54 k-points, spin-polarised): 38 s on 4 vCPUs (AMD EPYC).", "pymatgen, Ewald sums of magnetic dipoles: 1 s on 4 vCPUs (AMD EPYC).", "Together these used 9.3 vCPU-minutes."]}}